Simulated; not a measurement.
{"formula": "CoMnSeO6", "space_group": "C2/c", "property": "phonon spectrum", "method": {"name": "harmonic phonons by finite displacements in r²SCAN+U", "program": "The DFT code for the forces and phonopy 4.13 for the interpolation, with our own scripts for the force constants and sums", "known_error": "In our tests of r²SCAN on magnetic insulators, mostly with a U, the highest optical frequency at Γ, without any longitudinal shift, was typically 1% from the measured one and at worst 35% (17 crystals), and the entropy, which lacks the spins' part, up to 22% too low (4)."}, "notes": ["The force constants are from frozen waves at 6 distinct wavevectors, on a superlattice that is at least 9 Å across.", "The sums over the modes are given whether or not the crystal survives to each temperature, and leave out anharmonicity, thermal expansion and the spins' part.", "An instability between the calculated wavevectors could be missed, as could a weak one to a uniform strain.", "The Debye temperature is that of a Debye spectrum with the same mean frequency, and can lie far from the usual one, which rests on the sound waves.", "Wavevectors q are in the reciprocal axes of the conventional cell. After ≡ comes the shortest equivalent one.", "The remaining notes are on the crystal's structure and ground state.", "In our tests on oxides, the gap in r²SCAN with a U missed measured ones by 0.5 eV on average, and was about as often too wide as too narrow.", "r²SCAN+U can choose the wrong magnetic order, or give one to a crystal that really has none.", "With a U, an order of the d orbitals can distort a crystal far more than it really does."], "caution": "Some of these results are doubtful; see the notes after them.", "structure": {"cell": {"a": 4.844, "b": 8.116, "c": 8.757, "beta": 94.13}, "sites": [["Co", "4e", 0, 0.3319, 0.25], ["Mn", "4a", 0, 0, 0], ["Se", "4e", 0, 0.6627, 0.25], ["O", "8f", 0.1305, 0.4946, 0.6365], ["O", "8f", 0.158, 0.1806, 0.635], ["O", "8f", 0.1752, 0.1741, 0.1314]], "relaxed_in": "r²SCAN+U (U = 2.3 eV on Co and 1.7 eV on Mn)", "starting_structure": "a calculated one from the Alexandria database"}, "values": {"has_imaginary_modes": false, "highest_frequency_cm-1": 728, "optical_frequencies_at_gamma_cm-1": [99, 107, 180, 189, 193, 222, 240, 266, 267, 274, 292, 297, 304, 325, 326, 342, 362, 398, 399, 400, 414, 421, 422, 423, 435, 452, 455, 531, 536, 540, 552, 553, 558, 561, 574, 578, 587, 601, 609, 610, 622, 626, 638, 643, 651, 677, 693, 698, 707, 715, 719], "frequencies_at_zone_boundary_cm-1": {"q = (0, 0, 1/2)": [51, 51, 74, 74, 125, 125, 196, 196, 263, 263, 271, 271, 291, 291, 298, 298, 309, 309, 356, 356, 397, 397, 412, 412, 422, 422, 440, 440, 446, 446, 540, 540, 547, 547, 559, 559, 575, 575, 586, 586, 598, 598, 618, 618, 632, 632, 678, 678, 688, 688, 703, 703, 717, 717], "q = (1, 0, 0) ≡ (0, 1, 0)": [132, 154, 155, 158, 173, 175, 179, 215, 219, 224, 251, 259, 271, 285, 298, 313, 317, 318, 331, 352, 356, 367, 376, 379, 412, 413, 414, 436, 470, 479, 494, 537, 540, 542, 548, 568, 582, 587, 592, 593, 611, 616, 616, 617, 633, 650, 661, 665, 679, 685, 703, 708, 715, 723], "q = (1/2, 1/2, 0)": [138, 146, 151, 158, 158, 184, 192, 204, 216, 227, 250, 258, 260, 294, 306, 306, 312, 332, 338, 344, 348, 368, 379, 383, 402, 413, 431, 442, 459, 484, 516, 531, 540, 551, 564, 565, 572, 584, 586, 603, 605, 612, 622, 625, 626, 636, 670, 677, 679, 685, 688, 705, 719, 719], "q = (1/2, 1/2, 1/2)": [143, 146, 151, 154, 164, 169, 200, 205, 223, 229, 230, 252, 275, 277, 302, 305, 324, 327, 338, 346, 363, 364, 380, 381, 400, 409, 430, 439, 467, 475, 516, 535, 542, 546, 557, 564, 575, 582, 601, 606, 607, 609, 617, 625, 630, 632, 659, 673, 685, 690, 694, 696, 719, 720], "q = (1, 0, 1/2) ≡ (0, 1, 1/2)": [151, 151, 167, 167, 172, 172, 188, 188, 219, 219, 257, 257, 279, 279, 297, 297, 326, 326, 345, 345, 358, 358, 378, 378, 404, 404, 432, 432, 476, 476, 510, 510, 545, 545, 556, 556, 588, 588, 595, 595, 602, 602, 625, 625, 636, 636, 666, 666, 690, 690, 697, 697, 720, 720]}, "dispersion_cm-1": {"(ζ, 0, 0)": {"ζ = 0": [0, 0, 0, 99, 107, 180, 189, 193, 222, 240, 266, 267, 274, 292, 297, 304, 325, 326, 342, 362, 398, 399, 400, 414, 421, 422, 423, 435, 452, 455, 531, 536, 540, 552, 553, 558, 561, 574, 578, 587, 601, 609, 610, 622, 626, 638, 643, 651, 677, 693, 698, 707, 715, 719], "ζ = 1/2*": [148, 149, 153, 173, 179, 182, 196, 209, 216, 220, 239, 240, 266, 268, 283, 306, 317, 325, 337, 360, 361, 377, 396, 398, 406, 417, 419, 425, 457, 485, 512, 531, 539, 540, 560, 561, 570, 576, 592, 595, 612, 614, 621, 625, 634, 640, 669, 670, 688, 690, 691, 697, 720, 721], "ζ = 1": [132, 154, 155, 158, 173, 175, 179, 215, 219, 224, 251, 259, 271, 285, 298, 313, 317, 318, 331, 352, 356, 367, 376, 379, 412, 413, 414, 436, 470, 479, 494, 537, 540, 542, 548, 568, 582, 587, 592, 593, 611, 616, 616, 617, 633, 650, 661, 665, 679, 685, 703, 708, 715, 723]}, "(0, ζ, 0)": {"ζ = 0": [0, 0, 0, 99, 107, 180, 189, 193, 222, 240, 266, 267, 274, 292, 297, 304, 325, 326, 342, 362, 398, 399, 400, 414, 421, 422, 423, 435, 452, 455, 531, 536, 540, 552, 553, 558, 561, 574, 578, 587, 601, 609, 610, 622, 626, 638, 643, 651, 677, 693, 698, 707, 715, 719], "ζ = 1/2*": [41, 97, 141, 164, 171, 178, 180, 187, 220, 240, 248, 257, 269, 277, 293, 293, 319, 321, 339, 364, 386, 390, 397, 402, 409, 409, 418, 439, 460, 470, 513, 536, 540, 549, 549, 572, 575, 580, 591, 593, 596, 611, 616, 617, 623, 645, 646, 663, 680, 691, 695, 707, 714, 721], "ζ = 1": [132, 154, 155, 158, 173, 175, 179, 215, 219, 224, 251, 259, 271, 285, 298, 313, 317, 318, 331, 352, 356, 367, 376, 379, 412, 413, 414, 436, 470, 479, 494, 537, 540, 542, 548, 568, 582, 587, 592, 593, 611, 616, 616, 617, 633, 650, 661, 665, 679, 685, 703, 708, 715, 723]}, "(0, 0, ζ)": {"ζ = 0": [0, 0, 0, 99, 107, 180, 189, 193, 222, 240, 266, 267, 274, 292, 297, 304, 325, 326, 342, 362, 398, 399, 400, 414, 421, 422, 423, 435, 452, 455, 531, 536, 540, 552, 553, 558, 561, 574, 578, 587, 601, 609, 610, 622, 626, 638, 643, 651, 677, 693, 698, 707, 715, 719], "ζ = 1/4*": [26, 34, 69, 87, 96, 169, 186, 199, 236, 260, 267, 274, 275, 286, 300, 307, 316, 320, 345, 361, 396, 399, 406, 414, 421, 422, 430, 438, 449, 452, 533, 542, 546, 550, 557, 560, 564, 576, 579, 590, 595, 602, 617, 620, 629, 634, 655, 662, 683, 688, 690, 713, 720, 724], "ζ = 1/2": [51, 51, 74, 74, 125, 125, 196, 196, 263, 263, 271, 271, 291, 291, 298, 298, 309, 309, 356, 356, 397, 397, 412, 412, 422, 422, 440, 440, 446, 446, 540, 540, 547, 547, 559, 559, 575, 575, 586, 586, 598, 598, 618, 618, 632, 632, 678, 678, 688, 688, 703, 703, 717, 717]}}, "density_of_states": {"bin_width_cm-1": 40, "percent_of_modes": [0, 1, 2, 4, 6, 6, 6, 6, 6, 7, 8, 3, 2, 8, 9, 10, 5, 9, 2]}, "mean_frequency_cm-1": 439, "mean_frequency_by_element_cm-1": {"Co": 366, "Mn": 243, "Se": 318, "O": 504}, "debye_temperature_of_the_mean_frequency_K": 842, "widest_gap_cm-1": 0, "zero_point_energy_meV_per_atom": 81.6, "vibrational_free_energy_meV_per_atom": {"50 K": 82, "100 K": 81, "200 K": 76, "298 K": 65, "600 K": -2, "1000 K": -144}, "vibrational_entropy_J_per_K_mol_atoms": {"50 K": 0.4, "100 K": 2.2, "200 K": 7.8, "298 K": 13.7, "600 K": 27.9, "1000 K": 39.8}, "isochoric_heat_capacity_J_per_K_mol_atoms": {"50 K": 1.1, "100 K": 4.7, "200 K": 12.2, "298 K": 17.1, "600 K": 22.5, "1000 K": 24.0}, "isochoric_specific_heat_at_298_K_J_per_g_K": 0.534, "mean_on_site_force_constant_N_per_m": {"Co": 570, "Mn": 222, "Se": 588, "O": 264}, "rms_displacement_along_one_axis_at_298_K_Å": null, "rms_displacement_along_one_axis_at_0_K_Å": null, "rms_displacement_by_axis_at_298_K_Å": null}, "ground_state": {"method": "r²SCAN+U", "program": "dft", "energy_above_hull_meV_per_atom": 119, "magnetic_order": "ferromagnetic", "kind_of_order_is_decided_in_this_method": false}, "notes_on_the_results": {"notes": ["No Born charges could be had, so the LO–TO splitting is left out near Γ, and the top of each band of modes may be too low. So may the highest frequency, and any gap between the bands may be too wide or not be real.", "No mode is imaginary at the wavevectors that were calculated. Between them the interpolation dips to 43i cm⁻¹ in a few modes, which is probably its own error. Calculated directly at q = (1/5, 1/5, −1/5), where it gave 35i, the lowest mode is 62 cm⁻¹.", "The zone's boundary is listed only where a wave doubles the cell. The softest mode there has 35% of its kinetic energy on O, 30% on Se, 22% on Co and 13% on Mn.", "The spectrum has no gap wider than 6 cm⁻¹.", "The displacements are unsettled and may be far off, and the sums at 50 to 200 K are less sure than the rest, since they rest on the longest waves, which the interpolation makes too soft.", "The forces are those of its calculated ferromagnetic order at 0 K.", "Its d or f orbitals are ordered, and how its modes split depends on which of their states the search found.", "The dispersion's lines are in the reciprocal axes of the conventional cell, and run from Γ up to the wave that doubles the primitive cell. A point with * is interpolated, which is least sure for the lowest branches, and can make a real mode imaginary. On a superlattice under 10 Å across, a low mode with * can be off by half or more, as one was in our test of HfVGe. Here the interpolation may well make the lowest modes too soft. Without the LO–TO splitting, its longitudinal modes may be too low at ζ = 0, and any interpolated point is less sure.", "The remaining notes are on the crystal's structure and ground state.", "The crystal's relaxation began in space group P-31c with 18 atoms in the primitive cell, and didn't keep that symmetry.", "The gap depends on the magnetic order: on the k-points of the final runs in r²SCAN+U, an order with opposed spins at +15.1 meV per Mn has a gap about 0.5 eV wider than the given order's."]}, "run_times": {"this_property": ["r²SCAN+U single point, 162 runs (spin-polarised): from 41 s (18 atoms, 336 k-points) to 28 min (90 atoms, 72 k-points) on 16 vCPUs, summing to 15 h.", "PBEsol+U single point, 4 runs (18 atoms, spin-polarised): from 13 s (32 k-points, light settings) to 36 s (60 k-points) on 4 vCPUs (Intel Xeon), summing to 90 s.", "PBEsol+U single point (18 atoms, 480 k-points, spin-polarised): 37 s on 16 vCPUs (Intel Xeon).", "PBEsol+U search for the lowest filling of the orbitals, 2 runs (18 atoms, 18 k-points, spin-polarised, light settings): 14 s to 1.9 min each on 4 vCPUs (Intel Xeon).", "PBEsol+U relaxation, 2 runs (18 atoms, spin-polarised): 31 s (108 k-points, 7 steps) and 36 s (216 k-points, 4 steps) on 16 vCPUs (Intel Xeon).", "PBEsol+U single point with band energies, 5 runs (18 atoms, 480 k-points, spin-polarised): from 16 s (bands at 15 k-points) to 80 s (bands at 385 k-points) on 16 vCPUs, summing to 3.9 min.", "phonopy, phonon spectrum and thermal properties from given force constants (18 atoms): 3 s on 4 vCPUs (AMD EPYC).", "phonopy, phonon density of states from given force constants (18 atoms): 2 s on 4 vCPUs (AMD EPYC).", "phonopy, phonon dispersion from given force constants (18 atoms): 2 s on 4 vCPUs (AMD EPYC).", "Together these used 238 vCPU-hours."]}}